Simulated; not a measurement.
{"formula": "MgNi4Sb", "space_group": "F-43m", "property": "orbital make-up of the electronic states", "method": {"name": "r²SCAN, with Löwdin's projections of the states", "program": "our DFT code", "known_error": "In our tests on 61 crystals, our DFT code and VASP agreed within 0.05 eV on a centre and 1 point on a share nine times in ten, but another choice of orbitals often changes a share by 10 to 60% of itself, and typically moves a centre by 0.1 eV, or by 0.3 for an early metal's d and 0.7 for a metal's p."}, "notes": ["Our DFT code projects the states on free atoms' orbitals, made orthogonal by Löwdin's method, and our own script averages over energy, so counts and shares are approximate.", "A shell's centre is the mean energy of the middle 80% of its filled states, over all its element's atoms, and its marks are the means around their 10% and 90% points. Its count includes its share of the bonds, so a formally empty shell has one too.", "Energies are from the Fermi level, and states are counted down to −12 eV, or −17 for Sb 5s and Sb 5p. A shell may have gaps between its marks, so its centre is a mean and needn't be a level. Weight in a distant band can pull a mark far out, and the centre too.", "Densities of states are of both spins, and are converged to about 5%, except beside narrow peaks and in dips. Those at the Fermi level are averaged over about 0.1 eV, so beside a steep edge they take in its tail.", "The rest of the states lies in shells that aren't named, such as most elements' outer s, or in no orbital, as between the atoms. Most metals' empty p shells aren't projected on, so their neighbours' counts and shares take in part of that weight.", "These states are calculated without spin–orbit coupling, which would split Sb 5p."], "values": {"filled_shells": {"Ni 3d": {"electrons_per_atom": 8.9, "centre_eV": -1.83, "lower_mark_eV": -3.6, "upper_mark_eV": -0.5}, "Sb 5s": {"electrons_per_atom": 1.7, "centre_eV": -10.33, "lower_mark_eV": -11.7, "upper_mark_eV": -3.0}, "Sb 5p": {"electrons_per_atom": 3.7, "centre_eV": -4.93, "lower_mark_eV": -7.0, "upper_mark_eV": -1.6}}, "states_at_the_fermi_level_per_eV_per_atom": 0.82, "mean_states_per_eV_per_atom_in_ranges_from_the_fermi_level": {"−1.5 to 0 eV": 1.82, "−0.3 to 0 eV": 1.09, "0 to 0.3 eV": 0.56, "0 to 1.5 eV": 0.42}, "shares_at_the_fermi_level_percent": {"Ni 3d": 68, "Sb 5p": 9, "Sb 5s": 1, "the rest": 22}, "states_at_the_fermi_level_per_eV_per_atom_of_its_element": {"Ni 3d": 0.83, "Sb 5s": 0.059, "Sb 5p": 0.44}}, "structure": {"cell": {"a": 6.807}, "sites": [["Mg", "4a", 0, 0, 0], ["Ni", "16e", 0.6251, 0.6251, 0.6251], ["Sb", "4c", 0.25, 0.25, 0.25]], "relaxed_in": "r²SCAN", "starting_structure": "a calculated one from the Alexandria database"}, "ground_state": {"method": "r²SCAN", "program": "our DFT code", "energy_above_hull_meV_per_atom": 146, "magnetic_order": "none"}, "notes_on_the_results": {"notes": ["Within 1.5 eV of the Fermi level the density of states, per eV and atom and averaged over about 0.1 eV, is highest (3.15) at −0.95 eV. It stays above half of that from −1.18 to −0.53 eV. Within 1.5 eV of the Fermi level it is lowest (0.092) at +1.10 eV."]}, "run_times": {"this_property": ["Our DFT code, r²SCAN single point with density of states (6 atoms, 9×9×9 k-mesh, 17×17×17 k-mesh for the density of states): 53 s on 4 vCPUs (Intel Xeon)."]}}